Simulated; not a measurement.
{"series": "Monolayers with Sb on the site of a cation", "what_changes": "the host", "about": "These values are gathered from the members' own records, and the series may have further members that aren't given here. A pair of members is compared in the methods that have both. The methods disagree on it if two put it in opposite orders, each by more than any stated margin, and it's otherwise too close to tell if one is within that margin. Signs are counted likewise. A percentage is null where the mean size is within the margin. Agreement between methods doesn't show that they're right.", "quantities": [{"quantity": "the neutral defect's formation energy, with every element from its own phase, in eV", "methods_and_checks": ["Plane-wave DFT, of single defects or pairs in free-standing monolayers, in cells of 72 to 252 sites at Γ, with no spin–orbit coupling. Each charge's lowest shape and spin was searched for, and charged cells are corrected to a lone defect. HSE06, r²SCAN+rVV10 and rev-vdW-DF2 are relaxed on their own lattices. The screened hybrid, whose exact exchange follows the sheet's screening, is a single point on HSE06's structure. X_Y is X on a site of Y, v a vacancy, ad an adatom and i an interstitial. The levels missed their lab check, by about 15% of the gap against 12 that were measured on substrates, and ordered those no better than chance. HSE06's type of doping was right in 24 of 26 cases. No formation energy was checked against a measurement."], "members": [{"member": "Sb_Mo in MoS₂", "HSE06": 6.12, "r²SCAN+rVV10": 5.78, "rev-vdW-DF2": 5.68}, {"member": "Sb_W in WS₂", "HSE06": 6.28, "r²SCAN+rVV10": 5.9, "rev-vdW-DF2": 5.74}, {"member": "Sb_W in WSe₂", "HSE06": 5.02, "r²SCAN+rVV10": 4.64, "rev-vdW-DF2": 4.47}, {"member": "Sb_Mo in MoSe₂", "HSE06": 5.12, "r²SCAN+rVV10": 4.79, "rev-vdW-DF2": 4.65}, {"member": "Sb_Mo in MoTe₂", "HSE06": 3.67, "r²SCAN+rVV10": 3.45, "rev-vdW-DF2": 3.38}, {"member": "Sb_B in h-BN", "note": "The defect bends or strains the whole cell, so its energies depend on the cell's size, and a substrate would change them.", "HSE06": 4.73, "r²SCAN+rVV10": 4.64, "rev-vdW-DF2": 4.55}, {"member": "Sb_In in InSe", "HSE06": 2.16, "r²SCAN+rVV10": 2.22, "rev-vdW-DF2": 1.73}, {"member": "Sb_Hf in HfS₂", "HSE06": 5.29, "r²SCAN+rVV10": 5.23, "rev-vdW-DF2": 4.81}, {"member": "Sb_Zr in ZrS₂", "HSE06": 5.25, "r²SCAN+rVV10": 5.17, "rev-vdW-DF2": 4.78}, {"member": "Sb_Zr in ZrSe₂", "note": "In rev-vdW-DF2 a carrier spreads over the cell, unlike in HSE06.", "HSE06": 4.56, "r²SCAN+rVV10": 4.5, "rev-vdW-DF2": 3.7}, {"member": "Sb_Pt in PtSe₂", "note": "Its reservoir is a metal that HSE06 suits poorly. The defect overlaps its images, so this value depends on the cell's size. In r²SCAN+rVV10 it moves by +0.18 eV from Γ to the zone's boundary.", "HSE06": 1.22, "r²SCAN+rVV10": 0.79, "rev-vdW-DF2": 0.72}, {"member": "Sb_Sn in SnS₂", "HSE06": 1.28, "r²SCAN+rVV10": 1.28, "rev-vdW-DF2": 1.04}, {"member": "Sb_Sn in SnSe₂", "HSE06": 0.93, "r²SCAN+rVV10": 0.92, "rev-vdW-DF2": 0.71}, {"member": "Sb_Ga in GaSe", "HSE06": 2.54, "r²SCAN+rVV10": 2.56, "rev-vdW-DF2": 2.21}, {"member": "Sb_Ga in GaS", "HSE06": 2.92, "r²SCAN+rVV10": 2.96, "rev-vdW-DF2": 2.6}, {"member": "Sb_Ga in GaTe", "note": "At the charge 0, r²SCAN+rVV10 has another shape or spin than HSE06, and rev-vdW-DF2 starts from that.", "HSE06": 1.98, "r²SCAN+rVV10": 1.99, "rev-vdW-DF2": 1.69}, {"member": "Sb_Si in MoSi₂N₄", "HSE06": 4.6, "r²SCAN+rVV10": 4.36, "rev-vdW-DF2": 4.1}, {"member": "Sb_Si in WSi₂N₄", "HSE06": 4.47, "r²SCAN+rVV10": 4.23, "rev-vdW-DF2": 3.97}, {"member": "Sb_Sn in SnO", "HSE06": 1.75, "r²SCAN+rVV10": 1.83, "rev-vdW-DF2": 1.8}, {"member": "Sb_Sn in SnS", "HSE06": 1.42, "r²SCAN+rVV10": 1.48, "rev-vdW-DF2": 1.42}, {"member": "Sb_Sn in SnSe", "HSE06": 1.32, "r²SCAN+rVV10": 1.33, "rev-vdW-DF2": 1.32}, {"member": "Sb_Ge in GeS", "note": "At the charge 0, r²SCAN+rVV10 has another shape or spin than HSE06, and rev-vdW-DF2 starts from that.", "HSE06": 1.15, "r²SCAN+rVV10": 1.1, "rev-vdW-DF2": 1.13}, {"member": "Sb_Ge in GeSe", "HSE06": 0.98, "r²SCAN+rVV10": 0.9, "rev-vdW-DF2": 0.95}, {"member": "Sb_Bi in BiOCl", "HSE06": 0.25, "r²SCAN+rVV10": 0.36, "rev-vdW-DF2": 0.27}], "agreement": {"margin": 0.1, "all methods": {"on_each_member's_sign": {"agree": 24, "disagree": 0}, "on_each_pair's_order": {"agree": 256, "disagree": 5, "too_close_to_tell": 15}}, "r²SCAN+rVV10 against HSE06": {"on_each_member's_sign": {"agree": 24, "disagree": 0}, "on_each_pair's_order": {"agree": 263, "disagree": 2, "too_close_to_tell": 11}, "mean_difference": -0.108, "mean_absolute_difference_as_percent_of_the_mean_size": 4.5, "mean_absolute_difference_in_changes_between_members_as_percent_of_their_mean_size": 8.5}, "rev-vdW-DF2 against HSE06": {"on_each_member's_sign": {"agree": 24, "disagree": 0}, "on_each_pair's_order": {"agree": 256, "disagree": 2, "too_close_to_tell": 18}, "mean_difference": -0.316, "mean_absolute_difference_as_percent_of_the_mean_size": 10.3, "mean_absolute_difference_in_changes_between_members_as_percent_of_their_mean_size": 12.0}}}, {"quantity": "the (+1/0) level, in eV above the middle of each method's own gap", "methods_and_checks": ["Plane-wave DFT, of single defects or pairs in free-standing monolayers, in cells of 72 to 252 sites at Γ, with no spin–orbit coupling. Each charge's lowest shape and spin was searched for, and charged cells are corrected to a lone defect. HSE06, r²SCAN+rVV10 and rev-vdW-DF2 are relaxed on their own lattices. The screened hybrid, whose exact exchange follows the sheet's screening, is a single point on HSE06's structure. X_Y is X on a site of Y, v a vacancy, ad an adatom and i an interstitial. The levels missed their lab check, by about 15% of the gap against 12 that were measured on substrates, and ordered those no better than chance. HSE06's type of doping was right in 24 of 26 cases. No formation energy was checked against a measurement."], "members": [{"member": "Sb_Mo in MoS₂", "note": "HSE06's gap is 2.22 eV.", "HSE06": -0.87, "screened hybrid": -0.84, "r²SCAN+rVV10": -0.86, "rev-vdW-DF2": -0.89}, {"member": "Sb_W in WS₂", "note": "HSE06's gap is 2.36 eV.", "HSE06": -1.03, "screened hybrid": -1.0, "r²SCAN+rVV10": -1.0, "rev-vdW-DF2": -1.0}, {"member": "Sb_W in WSe₂", "note": "HSE06's gap is 2.08 eV.", "HSE06": -0.93, "screened hybrid": -0.92, "r²SCAN+rVV10": -0.88, "rev-vdW-DF2": -0.88}, {"member": "Sb_Mo in MoSe₂", "note": "HSE06's gap is 1.98 eV.", "HSE06": -0.79, "screened hybrid": -0.75, "r²SCAN+rVV10": -0.74, "rev-vdW-DF2": -0.77}, {"member": "Sb_Mo in MoTe₂", "note": "HSE06's gap is 1.57 eV. At the charge +1, r²SCAN+rVV10 has another shape or spin than HSE06, and rev-vdW-DF2 starts from that.", "HSE06": -0.61, "screened hybrid": -0.55, "r²SCAN+rVV10": -0.54, "rev-vdW-DF2": -0.55}, {"member": "Sb_B in h-BN", "note": "No such level was found in or near the gap."}, {"member": "Sb_In in InSe", "note": "HSE06's gap is 2.27 eV.", "HSE06": -0.31, "screened hybrid": -0.3, "r²SCAN+rVV10": -0.37, "rev-vdW-DF2": -0.3}, {"member": "Sb_Hf in HfS₂", "note": "HSE06's gap is 2.18 eV.", "HSE06": -0.27, "screened hybrid": -0.31, "r²SCAN+rVV10": -0.37, "rev-vdW-DF2": -0.52}, {"member": "Sb_Zr in ZrS₂", "note": "HSE06's gap is 2.05 eV.", "HSE06": -0.16, "screened hybrid": -0.19, "r²SCAN+rVV10": -0.26, "rev-vdW-DF2": -0.42}, {"member": "Sb_Zr in ZrSe₂", "note": "HSE06's gap is 1.21 eV.", "HSE06": -0.47, "screened hybrid": -0.5, "r²SCAN+rVV10": -0.52}, {"member": "Sb_Pt in PtSe₂", "note": "HSE06's gap is 1.98 eV.", "HSE06": 0.09, "screened hybrid": 0.1, "r²SCAN+rVV10": 0.05, "rev-vdW-DF2": -0.04}, {"member": "Sb_Sn in SnS₂", "note": "HSE06's gap is 2.52 eV.", "HSE06": 0.19, "screened hybrid": 0.17, "r²SCAN+rVV10": 0.06, "rev-vdW-DF2": -0.06}, {"member": "Sb_Sn in SnSe₂", "note": "HSE06's gap is 1.52 eV.", "HSE06": -0.06, "screened hybrid": -0.08, "r²SCAN+rVV10": -0.16, "rev-vdW-DF2": -0.26}, {"member": "Sb_Ga in GaSe", "note": "HSE06's gap is 2.85 eV.", "HSE06": -0.59, "screened hybrid": -0.57, "r²SCAN+rVV10": -0.66, "rev-vdW-DF2": -0.51}, {"member": "Sb_Ga in GaS", "note": "HSE06's gap is 3.24 eV.", "HSE06": -0.62, "screened hybrid": -0.59, "r²SCAN+rVV10": -0.63, "rev-vdW-DF2": -0.68}, {"member": "Sb_Ga in GaTe", "note": "HSE06's gap is 2.17 eV. At the charge 0, r²SCAN+rVV10 has another shape or spin than HSE06, and rev-vdW-DF2 starts from that.", "HSE06": -0.53, "screened hybrid": -0.5, "r²SCAN+rVV10": -0.51, "rev-vdW-DF2": -0.49}, {"member": "Sb_Si in MoSi₂N₄", "note": "HSE06's gap is 2.28 eV.", "HSE06": -1.27, "screened hybrid": -1.24, "r²SCAN+rVV10": -1.13, "rev-vdW-DF2": -1.04}, {"member": "Sb_Si in WSi₂N₄", "note": "HSE06's gap is 2.64 eV. The defect overlaps its images, so this value depends on the cell's size. In r²SCAN+rVV10 it moves by -0.13 eV from Γ to the zone's boundary.", "HSE06": -1.43, "screened hybrid": -1.39, "r²SCAN+rVV10": -1.28, "rev-vdW-DF2": -1.2}, {"member": "Sb_Sn in SnO", "note": "HSE06's gap is 3.99 eV. In HSE06 the charge 0 is never the lowest (negative U).", "HSE06": 0.6, "screened hybrid": 0.63, "r²SCAN+rVV10": 0.46, "rev-vdW-DF2": 0.52}, {"member": "Sb_Sn in SnS", "note": "HSE06's gap is 2.23 eV. In HSE06 the charge 0 is never the lowest (negative U).", "HSE06": 0.53, "screened hybrid": 0.45, "r²SCAN+rVV10": 0.39, "rev-vdW-DF2": 0.41}, {"member": "Sb_Sn in SnSe", "note": "HSE06's gap is 1.60 eV. In HSE06 the charge 0 is never the lowest (negative U).", "HSE06": 0.38, "screened hybrid": 0.32, "r²SCAN+rVV10": 0.29, "rev-vdW-DF2": 0.32}, {"member": "Sb_Ge in GeS", "note": "HSE06's gap is 2.46 eV. At the charge 0, r²SCAN+rVV10 has another shape or spin than HSE06, and rev-vdW-DF2 starts from that.", "HSE06": 0.17, "screened hybrid": 0.1, "r²SCAN+rVV10": 0.04, "rev-vdW-DF2": 0.15}, {"member": "Sb_Ge in GeSe", "note": "HSE06's gap is 1.91 eV. In HSE06 the charge 0 is never the lowest (negative U).", "HSE06": 0.13, "screened hybrid": 0.01, "r²SCAN+rVV10": -0.01, "rev-vdW-DF2": 0.02}, {"member": "Sb_Bi in BiOCl", "note": "HSE06's gap is 3.77 eV. In HSE06 the charge +1 is never the lowest (negative U).", "HSE06": -1.18, "screened hybrid": -1.14, "r²SCAN+rVV10": -1.21, "rev-vdW-DF2": -1.18}], "agreement": {"margin": 0.1, "all methods": {"on_each_member's_sign": {"agree": 18, "disagree": 0, "too_close_to_tell": 5}, "on_each_pair's_order": {"agree": 216, "disagree": 1, "too_close_to_tell": 36}}, "screened hybrid against HSE06": {"on_each_member's_sign": {"agree": 19, "disagree": 0, "too_close_to_tell": 4}, "on_each_pair's_order": {"agree": 229, "disagree": 0, "too_close_to_tell": 24}, "mean_difference": -0.00261, "mean_absolute_difference_as_percent_of_the_mean_size": 6.7, "mean_absolute_difference_in_changes_between_members_as_percent_of_their_mean_size": 7.5}, "r²SCAN+rVV10 against HSE06": {"on_each_member's_sign": {"agree": 18, "disagree": 0, "too_close_to_tell": 5}, "on_each_pair's_order": {"agree": 229, "disagree": 0, "too_close_to_tell": 24}, "mean_difference": -0.0352, "mean_absolute_difference_as_percent_of_the_mean_size": 14.0, "mean_absolute_difference_in_changes_between_members_as_percent_of_their_mean_size": 14.7}, "rev-vdW-DF2 against HSE06": {"on_each_member's_sign": {"agree": 18, "disagree": 0, "too_close_to_tell": 4}, "on_each_pair's_order": {"agree": 200, "disagree": 1, "too_close_to_tell": 30}, "mean_difference": -0.0368, "mean_absolute_difference_as_percent_of_the_mean_size": 18.1, "mean_absolute_difference_in_changes_between_members_as_percent_of_their_mean_size": 21.9}}}, {"quantity": "the (0/-1) level, in eV above the middle of each method's own gap", "methods_and_checks": ["Plane-wave DFT, of single defects or pairs in free-standing monolayers, in cells of 72 to 252 sites at Γ, with no spin–orbit coupling. Each charge's lowest shape and spin was searched for, and charged cells are corrected to a lone defect. HSE06, r²SCAN+rVV10 and rev-vdW-DF2 are relaxed on their own lattices. The screened hybrid, whose exact exchange follows the sheet's screening, is a single point on HSE06's structure. X_Y is X on a site of Y, v a vacancy, ad an adatom and i an interstitial. The levels missed their lab check, by about 15% of the gap against 12 that were measured on substrates, and ordered those no better than chance. HSE06's type of doping was right in 24 of 26 cases. No formation energy was checked against a measurement."], "members": [{"member": "Sb_Mo in MoS₂", "note": "HSE06's gap is 2.22 eV.", "HSE06": -0.03, "screened hybrid": 0.0, "r²SCAN+rVV10": -0.02, "rev-vdW-DF2": -0.04}, {"member": "Sb_W in WS₂", "note": "HSE06's gap is 2.36 eV.", "HSE06": -0.12, "screened hybrid": -0.08, "r²SCAN+rVV10": -0.06, "rev-vdW-DF2": -0.08}, {"member": "Sb_W in WSe₂", "note": "HSE06's gap is 2.08 eV.", "HSE06": -0.03, "screened hybrid": 0.02, "r²SCAN+rVV10": 0.03, "rev-vdW-DF2": -0.01}, {"member": "Sb_Mo in MoSe₂", "note": "HSE06's gap is 1.98 eV.", "HSE06": 0.01, "screened hybrid": 0.04, "r²SCAN+rVV10": 0.04, "rev-vdW-DF2": -0.01}, {"member": "Sb_Mo in MoTe₂", "note": "HSE06's gap is 1.57 eV.", "HSE06": 0.1, "screened hybrid": 0.15, "r²SCAN+rVV10": 0.13, "rev-vdW-DF2": 0.05}, {"member": "Sb_B in h-BN", "note": "HSE06's gap is 5.67 eV.", "HSE06": 2.75, "screened hybrid": 2.95, "r²SCAN+rVV10": 2.35, "rev-vdW-DF2": 2.42}, {"member": "Sb_In in InSe", "note": "HSE06's gap is 2.27 eV.", "HSE06": 1.21, "screened hybrid": 1.16, "r²SCAN+rVV10": 1.06}, {"member": "Sb_Hf in HfS₂", "note": "HSE06's gap is 2.18 eV.", "HSE06": -0.06, "screened hybrid": -0.08, "r²SCAN+rVV10": -0.08, "rev-vdW-DF2": -0.25}, {"member": "Sb_Zr in ZrS₂", "note": "HSE06's gap is 2.05 eV.", "HSE06": -0.03, "screened hybrid": -0.04, "r²SCAN+rVV10": -0.05, "rev-vdW-DF2": -0.22}, {"member": "Sb_Zr in ZrSe₂", "note": "HSE06's gap is 1.21 eV. In rev-vdW-DF2 a carrier spreads over the cell, unlike in HSE06.", "HSE06": -0.34, "screened hybrid": -0.34, "r²SCAN+rVV10": -0.33, "rev-vdW-DF2": -0.09}, {"member": "Sb_Pt in PtSe₂", "note": "HSE06's gap is 1.98 eV.", "HSE06": 0.95, "screened hybrid": 0.99, "r²SCAN+rVV10": 0.9, "rev-vdW-DF2": 0.79}, {"member": "Sb_Sn in SnS₂", "note": "HSE06's gap is 2.52 eV.", "HSE06": 0.74, "screened hybrid": 0.77, "r²SCAN+rVV10": 0.7, "rev-vdW-DF2": 0.54}, {"member": "Sb_Sn in SnSe₂", "note": "HSE06's gap is 1.52 eV.", "HSE06": 0.47, "screened hybrid": 0.5, "r²SCAN+rVV10": 0.42, "rev-vdW-DF2": 0.29}, {"member": "Sb_Ga in GaSe", "note": "HSE06's gap is 2.85 eV.", "HSE06": 0.92, "screened hybrid": 0.88, "r²SCAN+rVV10": 0.76, "rev-vdW-DF2": 1.0}, {"member": "Sb_Ga in GaS", "note": "HSE06's gap is 3.24 eV.", "HSE06": 1.0, "screened hybrid": 0.97, "r²SCAN+rVV10": 0.87, "rev-vdW-DF2": 0.92}, {"member": "Sb_Ga in GaTe", "note": "HSE06's gap is 2.17 eV. At the charge 0, r²SCAN+rVV10 has another shape or spin than HSE06, and rev-vdW-DF2 starts from that.", "HSE06": 0.9, "screened hybrid": 0.87, "r²SCAN+rVV10": 0.82, "rev-vdW-DF2": 0.9}, {"member": "Sb_Si in MoSi₂N₄", "note": "HSE06's gap is 2.28 eV.", "HSE06": -0.24, "screened hybrid": -0.25, "r²SCAN+rVV10": -0.25, "rev-vdW-DF2": -0.2}, {"member": "Sb_Si in WSi₂N₄", "note": "HSE06's gap is 2.64 eV.", "HSE06": -0.51, "screened hybrid": -0.47, "r²SCAN+rVV10": -0.45, "rev-vdW-DF2": -0.38}, {"member": "Sb_Sn in SnO", "note": "HSE06's gap is 3.99 eV. In HSE06 the charge 0 is never the lowest (negative U).", "HSE06": 0.5, "screened hybrid": 0.51, "r²SCAN+rVV10": 0.65, "rev-vdW-DF2": 0.58}, {"member": "Sb_Sn in SnS", "note": "HSE06's gap is 2.23 eV. In HSE06 the charge 0 is never the lowest (negative U).", "HSE06": 0.3, "screened hybrid": 0.33, "r²SCAN+rVV10": 0.27, "rev-vdW-DF2": 0.43}, {"member": "Sb_Sn in SnSe", "note": "HSE06's gap is 1.60 eV. In HSE06 the charge 0 is never the lowest (negative U).", "HSE06": 0.07, "screened hybrid": 0.03, "r²SCAN+rVV10": 0.11, "rev-vdW-DF2": 0.21}, {"member": "Sb_Ge in GeS", "note": "HSE06's gap is 2.46 eV. At the charge 0, r²SCAN+rVV10 has another shape or spin than HSE06, and rev-vdW-DF2 starts from that.", "HSE06": 0.46, "screened hybrid": 0.49, "r²SCAN+rVV10": 0.52, "rev-vdW-DF2": 0.51}, {"member": "Sb_Ge in GeSe", "note": "HSE06's gap is 1.91 eV. In HSE06 the charge 0 is never the lowest (negative U).", "HSE06": 0.04, "screened hybrid": 0.13, "r²SCAN+rVV10": 0.18, "rev-vdW-DF2": 0.25}, {"member": "Sb_Bi in BiOCl", "note": "No such level was found in or near the gap, though a (0/-2) level was."}], "agreement": {"margin": 0.1, "all methods": {"on_each_member's_sign": {"agree": 13, "disagree": 0, "too_close_to_tell": 10}, "on_each_pair's_order": {"agree": 196, "disagree": 6, "too_close_to_tell": 51}}, "screened hybrid against HSE06": {"on_each_member's_sign": {"agree": 14, "disagree": 0, "too_close_to_tell": 9}, "on_each_pair's_order": {"agree": 215, "disagree": 0, "too_close_to_tell": 38}, "mean_difference": 0.0204, "mean_absolute_difference_as_percent_of_the_mean_size": 7.9, "mean_absolute_difference_in_changes_between_members_as_percent_of_their_mean_size": 7.5}, "r²SCAN+rVV10 against HSE06": {"on_each_member's_sign": {"agree": 14, "disagree": 0, "too_close_to_tell": 9}, "on_each_pair's_order": {"agree": 211, "disagree": 0, "too_close_to_tell": 42}, "mean_difference": -0.0213, "mean_absolute_difference_as_percent_of_the_mean_size": 15.2, "mean_absolute_difference_in_changes_between_members_as_percent_of_their_mean_size": 16.4}, "rev-vdW-DF2 against HSE06": {"on_each_member's_sign": {"agree": 12, "disagree": 0, "too_close_to_tell": 10}, "on_each_pair's_order": {"agree": 177, "disagree": 3, "too_close_to_tell": 51}, "mean_difference": -0.0109, "mean_absolute_difference_as_percent_of_the_mean_size": 24.4, "mean_absolute_difference_in_changes_between_members_as_percent_of_their_mean_size": 24.5}}}]}